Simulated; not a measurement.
{"formula": "HfZrP", "space_group": "Pnma", "property": "orbital make-up of the electronic states", "method": {"name": "r²SCAN, with Löwdin's projections of the states", "program": "our DFT code", "known_error": "In our tests on 61 crystals, our DFT code and VASP agreed within 0.05 eV on a centre and 1 point on a share nine times in ten, but another choice of orbitals often changes a share by 10 to 60% of itself, and typically moves a centre by 0.1 eV, or by 0.3 for an early metal's d and 0.7 for a metal's p."}, "notes": ["Our DFT code projects the states on free atoms' orbitals, made orthogonal by Löwdin's method, and our own script averages over energy, so counts and shares are approximate.", "A shell's centre is the mean energy of the middle 80% of its filled states, over all its element's atoms, and its marks are the means around their 10% and 90% points. Its count includes its share of the bonds, so a formally empty shell has one too.", "Energies are from the Fermi level, and states are counted down to −17 eV. A shell may have gaps between its marks, so its centre is a mean and needn't be a level. Weight in a distant band can pull a mark far out, and the centre too.", "Densities of states are of both spins, and are converged to about 5%, except beside narrow peaks and in dips. Those at the Fermi level are averaged over about 0.1 eV, so beside a steep edge they take in its tail.", "The rest of the states lies in shells that aren't named, such as most elements' outer s, or in no orbital, as between the atoms. Most metals' empty p shells aren't projected on, so their neighbours' counts and shares take in part of that weight.", "These states are calculated without spin–orbit coupling, which would split Hf 5d."], "structure": {"cell": {"a": 7.082, "b": 3.563, "c": 8.765}, "sites": [["Hf", "4c", 0.1497, 0.25, 0.0613], ["Zr", "4c", 0.0143, 0.25, 0.674], ["P", "4c", 0.2775, 0.25, 0.3498]], "relaxed_in": "r²SCAN", "starting_structure": "a calculated one from the Alexandria database"}, "values": {"filled_shells": {"Hf 5d": {"electrons_per_atom": 3.2, "centre_eV": -2.04, "lower_mark_eV": -6.7, "upper_mark_eV": -0.3}, "Zr 4d": {"electrons_per_atom": 3.1, "centre_eV": -1.9, "lower_mark_eV": -6.0, "upper_mark_eV": -0.3}, "P 3p": {"electrons_per_atom": 3.7, "centre_eV": -4.12, "lower_mark_eV": -5.6, "upper_mark_eV": -2.3}}, "states_at_the_fermi_level_per_eV_per_atom": 0.59, "mean_states_per_eV_per_atom_in_ranges_from_the_fermi_level": {"−1.5 to 0 eV": 0.98, "−0.3 to 0 eV": 0.76, "0 to 0.3 eV": 0.49, "0 to 1.5 eV": 0.43}, "shares_at_the_fermi_level_percent": {"Hf 5d": 51, "Zr 4d": 37, "P 3p": 4, "the rest": 8}, "states_at_the_fermi_level_per_eV_per_atom_of_its_element": {"Hf 5d": 0.91, "Zr 4d": 0.66, "P 3p": 0.068}}, "ground_state": {"method": "r²SCAN", "program": "our DFT code", "energy_above_hull_meV_per_atom": 12, "magnetic_order": "none"}, "notes_on_the_results": {"notes": ["Within 1.5 eV of the Fermi level the density of states, per eV and atom and averaged over about 0.1 eV, is highest (1.38) at −1.30 eV. It stays above half of that from −1.58 to −0.12 eV, which reaches beyond those 1.5 eV. Within 1.5 eV of the Fermi level it is lowest (0.24) at +0.50 eV."]}, "run_times": {"this_property": ["Our DFT code, r²SCAN single point with density of states (12 atoms, 200 k-points, 1,440-point k-mesh for the density of states): 43 s on 16 vCPUs (AMD EPYC)."]}}